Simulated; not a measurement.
{"formula": "La2BiSb", "space_group": "R-3m", "property": "plasma frequency and Fermi velocity", "method": {"name": "r²SCAN+rVV10", "program": "The DFT code and BoltzTraP2 26.3.1", "known_error": "In our tests on 28 metals, its plasma frequencies missed the measured ones by 13% in the median and were mostly too high, most of all in the magnets Fe and FeSn, at 1.7 and 2.6 times the measured."}, "notes": ["BoltzTraP2 interpolated the bands from 396 irreducible k-points. The sums over the Fermi surface are at 300 K, without spin–orbit coupling. The plasma frequency is Drude's, unscreened. All electrons are taken to have one mean free path λ, which isn't calculated. Correlations that make electrons heavier are left out."], "caution": "Some of these results are doubtful; see the notes after them.", "structure": {"cell": {"a": 4.651, "c": 22.792}, "sites": [["La", "6c", 0, 0, 0.2486], ["Bi", "3a", 0, 0, 0], ["Sb", "3b", 0, 0, 0.5]], "relaxed_in": "r²SCAN+rVV10", "starting_structure": "a calculated one from the Alexandria database"}, "values": {"plasma_frequency_eV": 1.03, "rms_fermi_velocity_1e5_m_per_s": 4.27, "resistivity_times_mean_free_path_1e-16_ohm_m2": 205, "lowest_plasma_frequency_eV": 1.03, "highest_plasma_frequency_eV": 1.04, "resistivity_times_mean_free_path_along_best_axis_1e-16_ohm_m2": 205, "resistivity_times_mean_free_path_along_worst_axis_1e-16_ohm_m2": 205}, "ground_state": {"method": "r²SCAN+rVV10", "program": "dft", "energy_above_hull_meV_per_atom": 0, "magnetic_order": "none"}, "notes_on_the_results": {"notes": ["The plasma frequency is 1.03 eV in the ab plane and 1.04 along c, with a root mean square of 1.03. On their own k-mesh, these sums have 0.080 states per eV and atom at the Fermi level.", "In this method it has few carriers, whose number rests on a slight overlap of the bands, so these figures are only rough.", "The remaining notes are on the crystal's structure and ground state.", "Spin–orbit coupling takes the ground state's density of states at the Fermi level from 0.08 to 0.14 per eV per atom."]}, "run_times": {"this_property": ["r²SCAN+rVV10 single point with band energies, 2 runs (4 atoms, 338 k-points): 15 s (bands at 58 k-points) and 19 s (bands at 144 k-points) on 4 vCPUs (AMD EPYC).", "r²SCAN+rVV10 single point with band energies, 3 runs (4 atoms, 338 k-points): from 10 s (bands at 396 k-points) to 12 s (bands at 320 k-points) on 16 vCPUs (AMD EPYC), summing to 32 s.", "BoltzTraP2, band interpolation and Boltzmann transport, 3 runs (4 atoms, 4 bands): from 4 s (58 irreducible k-points) to 4 s (396 irreducible k-points) on 4 vCPUs (AMD EPYC), summing to 12 s.", "Together these used 12 vCPU-minutes."]}}